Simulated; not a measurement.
{"formula": "Hf2RhAs", "space_group": "P2_1/m", "property": "plasma frequency and Fermi velocity", "method": {"name": "r²SCAN", "program": "The DFT code and BoltzTraP2 26.3.1", "known_error": "In our tests on 28 metals, its plasma frequencies missed the measured ones by 13% in the median and were mostly too high, most of all in the magnets Fe and FeSn, at 1.7 and 2.6 times the measured."}, "notes": ["BoltzTraP2 interpolated the bands from 392 irreducible k-points. The sums over the Fermi surface are at 300 K, without spin–orbit coupling. The plasma frequency is Drude's, unscreened. All electrons are taken to have one mean free path λ, which isn't calculated. Correlations that make electrons heavier are left out."], "values": {"plasma_frequency_eV": 3.55, "rms_fermi_velocity_1e5_m_per_s": 3.85, "resistivity_times_mean_free_path_1e-16_ohm_m2": 16.8, "lowest_plasma_frequency_eV": 3.05, "highest_plasma_frequency_eV": 4.11, "resistivity_times_mean_free_path_along_best_axis_1e-16_ohm_m2": 14.2, "resistivity_times_mean_free_path_along_worst_axis_1e-16_ohm_m2": 20.8}, "structure": {"cell": {"a": 5.378, "b": 3.804, "c": 7.645, "beta": 109.76}, "sites": [["Hf", "2e", 0.1952, 0.25, 0.4173], ["Hf", "2e", 0.7331, 0.25, 0.9363], ["Rh", "2e", 0.13, 0.25, 0.7961], ["As", "2e", 0.6152, 0.25, 0.2994]], "relaxed_in": "r²SCAN", "starting_structure": "a calculated one from the Alexandria database"}, "ground_state": {"method": "r²SCAN", "program": "dft", "energy_above_hull_meV_per_atom": 93, "magnetic_order": "none"}, "notes_on_the_results": {"notes": ["The plasma frequency is 4.11 eV at 19° from [101], 3.40 along b and 3.05 at 2° from [10−1], with a root mean square of 3.55. On their own k-mesh, these sums have 0.60 states per eV and atom at the Fermi level.", "The resistivity times λ is 14.2 × 10⁻¹⁶ Ω m² at 13° from the normal to the bc plane, 16.7 along b and 20.8 at 13° from c, with a harmonic mean of 16.8."]}, "run_times": {"this_property": ["r²SCAN single point with band energies, 3 runs (8 atoms, 288 k-points): from 11 s (bands at 158 k-points) to 17 s (bands at 392 k-points) on 16 vCPUs, summing to 39 s.", "BoltzTraP2, band interpolation and Boltzmann transport, 2 runs (8 atoms, 5 bands): 4 s (158 irreducible k-points) and 4 s (392 irreducible k-points) on 4 vCPUs (Intel Xeon).", "Together these used 11 vCPU-minutes."]}}